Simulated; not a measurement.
{"formula": "CaEuAuAs", "space_group": "F-43m", "property": "band gap", "method": {"name": "HSE06, without phonons or spin–orbit coupling", "program": "our DFT code", "known_error": "In our tests on three rock-salt chalcogenides of divalent europium, HSE06's gap was 1 to 1.5 eV narrower than the measured one, and we have no test on its other compounds."}, "notes": ["The least direct gap is taken within one spin.", "With divalent europium this gap depends on the code: VASP's is usually about 0.3 eV narrower than our DFT code's.", "HSE06's band edges were sought on its k-mesh, at points where the ground state's bands lie at or near their edges, and where its own levels pointed to a narrower gap. So a place that symmetry doesn't fix is usually taken from those bands, and is only rough.", "HSE06 with spin–orbit coupling isn't set up here for magnets.", "Spin–orbit coupling, which is left out, may change this gap.", "Coordinates of k are in the reciprocal axes of the conventional cell.", "The remaining notes are on the crystal's structure and ground state.", "r²SCAN can make the volume of a compound of divalent Eu 5% too small.", "r²SCAN can choose the wrong magnetic order in a metal."], "caution": "The crystal's structure or ground state is in some doubt; see the notes after the results.", "values": {"band_gap_eV": 0.23, "gap_type": "indirect", "valence_top_at": "near k = (0.44, 0.44, 0.44)", "conduction_bottom_at": "near k = (0.42, 0, 0)", "least_direct_gap_eV": 0.57, "least_direct_gap_at": "L", "band_gap_with_spin_orbit_eV": null}, "structure": {"cell": {"a": 7.33}, "sites": [["Ca", "4a", 0, 0, 0], ["Eu", "4b", 0.5, 0.5, 0.5], ["Au", "4c", 0.25, 0.25, 0.25], ["As", "4d", 0.75, 0.75, 0.75]], "relaxed_in": "r²SCAN", "starting_structure": "a calculated one from the Alexandria database"}, "ground_state": {"method": "r²SCAN", "program": "our DFT code", "energy_above_hull_meV_per_atom": 72, "band_gap_eV": 0.0, "band_gap_with_spin_orbit_eV": 0.0, "magnetic_order": "ferromagnetic"}, "notes_on_the_results": {"notes": ["Both edges belong to the majority spin.", "The remaining notes are on the crystal's structure and ground state.", "r²SCAN puts europium's filled 4f states too high, which often closes a gap, and then makes its magnetic order unreliable. In that functional the crystal's electrons nearly fill whole bands, so the real one may well be a semiconductor.", "Spin–orbit coupling takes the ground state's density of states at the Fermi level from 0.06 to 0.11 per eV per atom."]}, "run_times": {"this_property": ["Our DFT code, HSE06 single point with band energies, 2 runs (4 atoms, 6×6×6 k-mesh, spin-polarised): 37 s (bands at 3 k-points) and 52 s (bands at 5 k-points) on 16 vCPUs (Intel Xeon).", "Our DFT code, PBEsol+U single point (4 atoms, 3×3×3 k-mesh, spin-polarised): 5 s on 4 vCPUs (Intel Xeon).", "Our DFT code, HSE06 single point (4 atoms, 6×6×6 k-mesh, spin-polarised): 13 s on 16 vCPUs (Intel Xeon).", "Together these used 28 vCPU-minutes."]}}